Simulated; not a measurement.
{"formula": "LaMg5Sn2", "space_group": "Immm", "property": "relaxed structure and formation energy", "method": {"name": "r²SCAN", "program": "dft", "known_error": "On alloys and other crystals with few anions or none in our tests, it missed measured formation enthalpies by 0.05 eV per atom and volumes by 1.5% on average. Its competing phases and elements may have used any of our builds. Put on one zero, their energies agreed within 0.13 meV per atom in nine of ten, but about one magnetic run in fifty ended in another state."}, "notes": ["A learned potential took the relaxation's first steps, and DFT finished it. No distortion of lower symmetry was looked for, except any that an order of spins or orbitals brings, so the crystal may be unstable against one.", "The values with spin–orbit coupling rest on a further run, with no atom moved. All the others leave it out.", "The hull is built from a list of measured and predicted phases of these elements, in the same method. Most of those were relaxed by a learned potential and then loosely by DFT, which in a few left the potential's cell as it was.", "The states at the Fermi level are averaged over about 0.1 eV.", "A label such as Mg1 counts that element's sites, in the structure's order.", "The formation energy is relative to double hcp La, hcp Mg and grey Sn.", "Our list of phases has no other structure of this formula, so none was compared.", "r²SCAN puts grey tin, the reference for Sn, about 0.1 eV per atom too far below white tin, the metal (against the real difference in Mehl et al., arXiv:2010.07168). So a metal's formation energy can be about 0.1 eV too high for each Sn atom, as our fit to measured intermetallics also finds, with a wide scatter. That changes its energy above the hull only where elemental Sn is a competing phase."], "structure": {"cell": {"a": 4.448, "b": 8.645, "c": 10.713}, "sites": [["La", "2a", 0, 0, 0], ["Mg", "2d", 0.5, 0, 0.5], ["Mg", "8l", 0, 0.1819, 0.3546], ["Sn", "4j", 0.5, 0, 0.2313]], "relaxed_in": "r²SCAN", "before_relaxation": {"source": "a calculated one from the Alexandria database", "space_group": "Immm", "cell": {"a": 4.461, "b": 8.731, "c": 10.677}, "sites": [["La", "2a", 0, 0, 0], ["Mg", "2d", 0.5, 0, 0.5], ["Mg", "8l", 0, 0.1823, 0.3545], ["Sn", "4j", 0.5, 0, 0.2301]]}}, "values": {"formation_energy_eV_per_atom": -0.303, "energy_above_hull_meV_per_atom": 77, "cohesive_energy_eV_per_atom": 2.68, "band_gap_eV": 0.0, "states_at_fermi_level_per_eV_per_atom": 0.38, "unenhanced_sommerfeld_coefficient_mJ_per_K2_per_mol_of_atoms": 0.89, "density_g_per_cm3": 4.01, "volume_Å3_per_atom": 25.75, "magnetic_order": "none", "formation_energy_with_spin_orbit_eV_per_atom": -0.304, "band_gap_with_spin_orbit_eV": 0.0, "states_at_fermi_level_with_spin_orbit_per_eV_per_atom": 0.38, "dimensions_of_bonding": 3, "is_polar": false, "nearest_neighbours_Å": {"Mg–Sn": 2.88, "La–Sn": 3.33}, "neighbours": {"La": "4 Sn at 3.33 Å and 8 Mg at 3.86 Å", "Mg1": "2 Sn at 2.88 Å and 8 Mg at 3.14 Å", "Mg2": "3 Sn (1 at 2.90 and 2 at 3.03 Å), 6 Mg (1 at 3.12, 3 at 3.14 and 2 at 3.37 Å) and 2 La at 3.86 Å", "Sn": "7 Mg (1 at 2.88, 2 at 2.90 and 4 at 3.03 Å) and 2 La at 3.33 Å"}, "lowest_mixture_of_other_formulas": [{"formula": "La4Mg7Sn6", "space_group": "C2/m", "share_of_atoms": 0.531, "formation_energy_eV_per_atom": -0.622, "structure_is_by_analogy": true}, {"formula": "Mg", "share_of_atoms": 0.281}, {"formula": "Mg2Sn", "space_group": "Fm-3m", "share_of_atoms": 0.188, "formation_energy_eV_per_atom": -0.26, "structure_is_from": "the Materials Project"}], "energy_above_that_mixture_meV_per_atom": 77}, "notes_on_the_results": {"notes": ["No lower state came from starting with parallel or opposed spins."]}, "run_times": {"relaxation_and_ground_state": ["The learned potential PET-MAD, first guess at the structure, which DFT may not use (8 atoms): 12 s on 4 vCPUs (AMD EPYC).", "r²SCAN single point, 6 runs (8 atoms): from 7 s (160 k-points, light settings) to 22 s (540 k-points) on 4 vCPUs (AMD EPYC), summing to 78 s.", "r²SCAN single point, 3 runs (16 atoms, spin-polarised, light settings): from 10 s (96 k-points) to 11 s (80 k-points) on 16 vCPUs (AMD EPYC), summing to 31 s.", "r²SCAN relaxation (8 atoms, 288 k-points, 5 steps): 10 s on 16 vCPUs (AMD EPYC).", "r²SCAN single point with band energies (8 atoms, 288 k-points, bands at 193 k-points): 10 s on 16 vCPUs (AMD EPYC).", "r²SCAN single point with density of states (8 atoms, 135 k-points, 1,080-point k-mesh for the density of states): 9 s on 16 vCPUs (AMD EPYC).", "r²SCAN+SOC single point with density of states (8 atoms, 135 k-points, 1,080-point k-mesh for the density of states): 22 s on 16 vCPUs (AMD EPYC).", "Together these used 28 vCPU-minutes."]}}